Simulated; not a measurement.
{"formula": "Ru2MnGe", "space_group": "Fm-3m", "property": "phonon-limited electrical resistivity", "method": {"name": "Harmonic phonons and their coupling to each spin's electrons by linear response in PBEsol, without spin–orbit coupling, and then the Boltzmann equation with the spins held in the ground state's order, whose result our own script scales to the converged plasma energies", "program": "dft", "known_error": "It leaves out magnons and disorder of the spins, and in our tests it gave 0.24 to 0.79 times the measured resistivities of seven magnets that are ordered at 300 K, and Fe's current a polarisation of 21%, against 77% measured in a film (arXiv:2412.20531)."}, "notes": ["The mesh of phonons stands for a supercell 12 Å wide.", "The resistivity that is given without an axis is the inverse of the conductivity's mean over directions, any mean free path is a mean too, and each plasma energy a root mean square.", "Magnons and disorder of the spins are left out. They add to the resistivity and mix the two spins' currents, the more so the nearer the ordering temperature is, which isn't calculated here.", "A magnet's phonons are interpolated plainly, with no correction from the mesh for the Fermi surface, which can put λ a fifth or more off.", "These numbers are for spins that are held in order, which can itself make directions differ. If the real crystal orders only below 300 K, or not at all, then at 300 K its current isn't polarised, and any disordered moments may scatter more than the phonons do.", "It's in PBEsol since we don't run r²SCAN's linear response on magnets.", "The remaining notes are on the crystal's structure and ground state.", "r²SCAN can give a metal moments that are too large, or that the real one lacks, and can choose the wrong order."], "caution": "Some of these results are doubtful; see the notes after them.", "values": {"resistivity_300K_microohm_cm": 40, "principal_resistivity_300K_microohm_cm": [33, 33, 70], "current_weighted_mean_free_path_300K_nm": 3.5, "size_of_the_currents_spin_polarisation_percent": 0, "carriers_by_spin": {"each": {"plasma_energy_eV": 2.5, "states_at_fermi_level_per_eV_per_atom": 0.32, "electron_phonon_coupling_lambda": 0.46, "transport_electron_phonon_coupling": 0.44}}}, "structure": {"cell": {"a": 5.971}, "sites": [["Ru", "8c", 0.25, 0.25, 0.25], ["Mn", "4a", 0, 0, 0], ["Ge", "4b", 0.5, 0.5, 0.5]], "relaxed_in": "r²SCAN", "starting_structure": "a calculated one from the Materials Cloud three-dimensional crystals database, as copied in the data set Massive Atomic Diversity"}, "ground_state": {"method": "r²SCAN", "program": "dft", "energy_above_hull_meV_per_atom": 0, "magnetic_order": "antiferromagnetic"}, "notes_on_the_results": {"notes": ["The values aren't for the structure given, but for the one to which it relaxes again in PBEsol, where its volume is 2.2% smaller. The moments within its atoms' spheres are 13% below the ground state's.", "The two spins conduct alike along every direction, so the current isn't polarised.", "Any mean free path isn't scaled to the converged plasma energies, and its convergence wasn't checked. With an eighth of the points on the mesh for the Fermi surface, the resistivity differs by up to 2%. For any spin that carries much of the current, the full mesh's density of states is within 3% of the converged one. The phonons' own mesh wasn't refined. At q = (0.25, 0.25, 0.75) and q = (0.25, 0.25, −0.25) in the reciprocal axes of the cell that is given, where a distortion would double the magnetic cell, the phonons are merely interpolated, so an instability there could be missed.", "The remaining notes are on the crystal's structure and ground state.", "In its magnetic order, a distortion shifts atoms by up to 0.01 Å, which is averaged out in the structure that is given."]}, "run_times": {"this_property": ["PBEsol single point, 2 runs (8 atoms, spin-polarised): 7 s (108 k-points) and 19 s (864 k-points) on 4 vCPUs (AMD EPYC).", "PBEsol relaxation (8 atoms, 392 k-points, spin-polarised, 5 steps): 7 s on 16 vCPUs (AMD EPYC).", "PBEsol DFPT electron–phonon coupling with its ground state and Boltzmann resistivity (8 atoms, 432 k-points, 16-point q-mesh, 8,192-point fine k- and q-mesh, spin-polarised): 37 min on 60 vCPUs (Intel Xeon).", "Together these used 37 vCPU-hours."]}}